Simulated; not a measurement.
{"formula": "Ce3AlVS7", "space_group": "P6_3", "property": "electronic permittivity and Born charges", "method": {"name": "HSE06 perturbation theory, with the ions held, on the structure from r²SCAN, in its magnetic order and averaged over that order's domains", "program": "dft", "known_error": "In our tests of HSE06 on 15 magnetic insulators, beside four in which it gave no value or didn't finish, the electronic permittivity was typically 6% from the measured one, and no crystal's mean error was much over 10%, except in two compounds of Eu, whose values were 20 and 51% too high."}, "notes": ["The structure's stability wasn't tested in HSE06.", "The remaining notes are on the crystal's structure and ground state.", "r²SCAN leaves the 4f electron of trivalent Ce at the Fermi level, which can make an insulator a metal. A partly filled 4f shell has several states in r²SCAN, and a calculation can end in one that is up to 0.1 eV per atom above the lowest.", "r²SCAN can choose the wrong magnetic order, or give one to a crystal that really has none."], "caution": "Some of these results are doubtful; see the notes after them.", "structure": {"cell": {"a": 10.044, "c": 6.147}, "sites": [["Ce", "6c", 0.1476, 0.3757, 0], ["Al", "2b", "1/3", "2/3", 0.4222], ["V", "2a", 0, 0, 0.3179], ["S", "2b", "1/3", "2/3", 0.7843], ["S", "6c", 0.0928, 0.2293, 0.5703], ["S", "6c", 0.0981, 0.5768, 0.2774]], "relaxed_in": "r²SCAN", "starting_structure": "a calculated one from the Materials Project"}, "values": {"electronic_permittivity": null, "refractive_index": null, "principal_refractive_indices": null, "birefringence": null, "reflectance_below_the_gap": null, "electronic_polarisability_Å3_per_formula_unit": null, "electronic_permittivity_tensor": null, "born_charges_e": null}, "ground_state": {"method": "r²SCAN", "program": "dft", "energy_above_hull_meV_per_atom": 0, "magnetic_order": "antiferromagnetic", "kind_of_order_is_decided_in_this_method": false}, "notes_on_the_results": {"notes": ["The numbers that follow are only as calculated, and are too unsure to count as results. The response to a field didn't converge with the k-points of our usual mesh, and a run on a finer one gave no result.", "Electronic permittivity ε∞, with the ions held: 6.30 in the plane of a and b and 6.28 along c, with a mean of 6.29. Well below the gap and above the vibrations, the mean gives a refractive index of 2.508, and the birefringence is 0.004, with the lower index for a field along c.", "Born charges in e, as means over directions: Ce +4.30 (principal values +3.37, +3.97 and +5.56), Al +2.56 (principal values +2.33, +2.33 and +3.03), V +0.91 (principal values +0.59, +0.59 and +1.55), S1 −2.43, S2 −2.27 (principal values −2.56, −2.51 and −1.73), S3 −2.38 (principal values −2.99, −2.25 and −1.91).", "Where the gap without exact exchange is narrow or closed, as it is here, HSE06's electronic permittivity can be far off.", "The remaining notes are on the crystal's structure and ground state.", "The magnetic order is undecided, since the lowest states are too close to rank with confidence.", "Beside the open 4f shell of trivalent Ce, the gap in r²SCAN usually opens at the 4f levels, and one of this size was typically a third of HSE06's in our tests."]}, "run_times": {"this_property": ["HSE06 single point (24 atoms, 18 k-points, spin-polarised): 32 min on 16 vCPUs (Intel Xeon).", "HSE06 DFPT permittivity and Born charges with their ground state (24 atoms, 18 k-points, spin-polarised): 6.9 h on 32 vCPUs (Intel Xeon).", "PBEsol+U single point, 4 runs (24 atoms, spin-polarised): from 47 s (9 k-points, light settings) to 12 min (24 k-points) on 4 vCPUs, summing to 14 min.", "PBEsol+U single point (24 atoms, 72 k-points, spin-polarised): 1.9 min on 16 vCPUs (Intel Xeon).", "PBEsol+U search for the lowest filling of the orbitals, 2 runs (24 atoms, 9 k-points, spin-polarised, light settings): 51 s to 2.5 min each on 4 vCPUs.", "PBEsol+U single point with band energies, 3 runs (24 atoms, 72 k-points, spin-polarised): from 68 s (bands at 33 k-points) to 3.1 min (bands at 42 k-points) on 16 vCPUs, summing to 5.4 min.", "PBEsol+U DFPT permittivity and Born charges with their ground state (24 atoms, 18 k-points, spin-polarised): 5.6 min on 16 vCPUs (AMD EPYC).", "PBEsol+U DFPT permittivity and Born charges with their ground state, unfinished (24 atoms, 36 k-points, spin-polarised): 75 min on 16 vCPUs (Intel Xeon).", "HSE06 DFPT permittivity and Born charges with their ground state, with its SCF unconverged (24 atoms, 72 k-points, spin-polarised): 4.8 min on 32 vCPUs (Intel Xeon).", "HSE06 DFPT permittivity and Born charges with their ground state, unfinished (24 atoms, 72 k-points, spin-polarised): 12 h on 32 vCPUs (Intel Xeon).", "Together these used 627 vCPU-hours."]}}